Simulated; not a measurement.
{"formula": "C16H14F6N4O6S2Te2", "space_group": "P-1", "property": "refractive index and optical absorption", "method": {"name": "r²SCAN+rVV10 by independent particles, moved to HSE06's gap, without excitons, local fields, phonons or spin–orbit coupling", "program": "dft", "known_error": "In our tests on three crystals of molecules or rare-gas atoms the refractive index was 6 to 9% too high, partly because their relaxed cells are denser than the measured ones."}, "notes": ["Local fields, which are strong in a molecule or a molecular ion, would lower the index most along its bonds, and can halve the birefringence, though they hardly changed a carbonate's. If p, d or f levels of Te form a band edge, spin–orbit coupling mixes them, which can brighten a weak or forbidden transition, though not one that parity forbids, and can shrink the spread between polarisations.", "The onsets rest on HSE06's gap, which is too narrow in such crystals, and leave out excitons, which lower a real edge and so take back much of that error, or reverse it. In our two tests, that gap lay 0.3 and 0.4 eV above the measured edge of absorption.", "Coordinates of k are in the reciprocal axes of the conventional cell."], "caution": "Some of these results are doubtful; see the notes after them.", "structure": {"cell": {"a": 6.647, "b": 7.967, "c": 11.062, "alpha": 101.56, "beta": 94.44, "gamma": 107.35}, "sites": [["C", "2i", -0.0018, 0.2099, 0.1968], ["C", "2i", 0.0469, 0.0809, 0.2547], ["C", "2i", 0.1001, 0.2556, 0.0908], ["C", "2i", 0.1902, 0.0017, 0.2096], ["C", "2i", 0.2428, 0.7278, 0.6603], ["C", "2i", 0.2464, 0.1674, 0.0457], ["C", "2i", 0.2899, 0.0454, 0.1054], ["C", "2i", 0.3186, 0.2289, 0.5604], ["H", "2i", 0.0294, 0.9535, 0.6669], ["H", "2i", 0.1234, 0.6902, 0.5775], ["H", "2i", 0.3387, 0.8698, 0.674], ["H", "2i", 0.2297, 0.9036, 0.2537], ["H", "2i", 0.3198, 0.199, 0.9653], ["H", "2i", 0.4024, 0.9773, 0.0745], ["H", "2i", 0.3451, 0.6443, 0.6478], ["O", "2i", 0.2806, 0.6759, 0.3447], ["O", "2i", 0.448, 0.2, 0.7811], ["O", "2i", 0.5023, 0.5025, 0.746], ["N", "2i", 0.05, 0.3789, 0.0428], ["N", "2i", 0.1376, 0.7029, 0.7692], ["Te", "2i", 0.1627, 0.5217, 0.879], ["S", "2i", 0.4787, 0.6767, 0.2989], ["F", "2i", 0.1249, 0.2263, 0.5896], ["F", "2i", 0.3074, 0.0591, 0.5078], ["F", "2i", 0.3629, 0.3288, 0.4766]], "relaxed_in": "r²SCAN+rVV10", "starting_structure": "a measured one from the Crystallography Open Database"}, "values": {"refractive_index_at_long_wavelengths": 1.97, "electronic_permittivity": 4.0, "refractive_index_at_589_nm": 2.59, "refractive_index_at_589_nm_by_polarisation": {"at 56° from a": 1.68, "at 37° from c": 2.32, "at 21° from b": 3.77}, "birefringence_at_long_wavelengths": 0.766, "birefringence_at_589_nm": 2.088, "abbe_number": null, "onset_of_direct_absorption_at_1_per_μm_eV": 2.08, "onset_above_band_gap_eV": 0.08, "onset_of_direct_absorption_at_10_per_μm_eV": 2.19, "direct_absorption_at_589_nm_per_μm": 2.1, "efficiency_of_an_ideal_solar_cell_0.5_μm_thick_by_direct_absorption_percent": 19.9}, "ground_state": {"method": "r²SCAN+rVV10", "program": "dft", "energy_above_hull_meV_per_atom": 320, "magnetic_order": "none"}, "notes_on_the_results": {"notes": ["Every transition is moved up by 0.51 eV, which makes the least direct gap 2.08 eV, as in HSE06. The band gap in HSE06 is 2.00 eV, and without phonons nothing is absorbed between the two.", "The transition across r²SCAN+rVV10's least direct gap, at the zone-boundary point k = (0.5, 0, 0), is forbidden or nearly so: its Kane energy 2|p|²/m is under 0.01 eV. The first transition at that point whose mean Kane energy is 1 eV or more lies 0.47 eV higher.", "Some polarisation reaches 1 per μm at 2.08 eV, and at 2.54 eV all of them do, a spread of 0.46 eV. The first polarisation lies at 25° from b and the last at 43° from a, 84° apart.", "Up to 9 eV, the mean ε₂, smoothed by 0.1 eV, has 5 peaks, of which the lowest in energy and the most prominent are 5.1 at 2.7 eV, 3.3 at 5.8 eV, 4.1 at 6.5 eV and 1.9 at 7.6 eV.", "Light of 589 nm lies above the direct gap, so the index there is the real part of a complex one, which we haven't tested and which can change fast with the wavelength. The mean index rises by 0.3318 from 656 to 486 nm, for an Abbe number of 4.8, which doesn't count, since the crystal absorbs at or near those wavelengths.", "The mean indices, the absorption, its onsets and the efficiency are from n and k averaged over the three principal polarisations, whose permittivities are the eigenvalues of the complex tensor. The electronic permittivity is the mean of those eigenvalues in the static limit, and so needn't be the mean index squared. At 589 nm the three polarisations have indices of 1.68, 2.32 and 3.77, and coefficients 4πk/λ of 0.98, 0.25 and 5.1 per μm. The onsets that are given for single polarisations are for linear ones, which needn't be these. Where the polarisations differ much, a real film or powder can be far from their mean, depending on its grains' size and orientation.", "Sunlight (AM1.5G) offers 14.5 mA/cm² above the band gap of 2.00 eV, of which a film 500 nm thick on a mirror, with no reflection at its front, absorbs 12.7 by direct transitions. With only the radiative loss of a perfect absorber with that gap, a film's efficiency would be 19.9%.", "The remaining notes are on the crystal's structure and ground state.", "Its volume ends 8% smaller than in the measured structure from which it began. The calculation leaves out thermal and zero-point expansion.", "In our tests on crystals of molecules, so narrow a gap in r²SCAN+rVV10 was typically 25 to 40% narrower than HSE06's, which may itself be too narrow."]}, "run_times": {"this_property": ["HSE06 single point with band energies (50 atoms, 30 k-points, bands at 8 k-points): 68 s on 32 vCPUs (Intel Xeon).", "r²SCAN+rVV10 single point with independent-particle optics (50 atoms, 40 k-points, 237 bands, k·p interpolation between the k-points): 75 s on 16 vCPUs (Intel Xeon).", "r²SCAN+rVV10 single point with independent-particle optics (50 atoms, 40 k-points, 1 k-point for the optics, 66 empty bands): 49 s on 16 vCPUs (Intel Xeon).", "Together these used 69 vCPU-minutes."]}}